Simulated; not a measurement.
{"formula": "Ba2CrTaO6", "space_group": "P6_3/mmc", "property": "a calculation that gave no result", "of": {"calculation": "the dielectric response"}, "method": {"name": "the dielectric response, for the crystal as relaxed in r²SCAN+U (U = 1 eV on Cr)", "program": "dft"}, "notes": ["Perturbation theory here doesn't take r²SCAN+U with spin. So this calculation moves atoms for the vibrations and the Born charges, and takes the electronic permittivity from HSE06, or failing that from PBEsol. It also repeats the whole in PBEsol, for comparison.", "The remaining notes are on the crystal's structure and ground state.", "In our tests on oxides, the gap in r²SCAN with a U missed measured ones by 0.5 eV on average, and was about as often too wide as too narrow.", "r²SCAN+U can choose the wrong magnetic order, or give one to a crystal that really has none."], "structure": {"cell": {"a": 5.749, "c": 18.85}, "sites": [["Ba", "2a", 0, 0, 0], ["Ba", "2c", "1/3", "2/3", 0.25], ["Ba", "4f", "1/3", "2/3", 0.6416], ["Cr", "4e", 0, 0, 0.1829], ["Ta", "4f", "1/3", "2/3", 0.064], ["O", "6g", 0.5, 0, 0], ["O", "6h", 0.8496, 0.6992, 0.25], ["O", "12k", 0.1699, 0.3398, 0.1209]], "relaxed_in": "r²SCAN+U (U = 1 eV on Cr)", "starting_structure": "a calculated one from the Materials Project"}, "ground_state": {"method": "r²SCAN+U", "program": "dft", "energy_above_hull_meV_per_atom": 0, "magnetic_order": "antiferromagnetic"}, "notes_on_the_results": {"notes": ["It was stopped before it finished."]}, "run_times": {"this_calculation": ["r²SCAN+U finite-difference Γ-point phonons with their ground state, unfinished (80 atoms, 16 k-points, spin-polarised): 5.0 h on 16 vCPUs (AMD EPYC)."]}}